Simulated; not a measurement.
{"formula": "CrPSe2S2", "space_group": "C2/m", "property": "magnetic ordering temperature, exchange couplings and magnons", "method": {"name": "r²SCAN+rVV10 fit to collinear orders' energies, with a classical Monte Carlo", "program": "The DFT code and UppASD 6.0.2", "known_error": "On insulators in our tests, it came within a quarter of the measured ordering temperature for 8 of 17, and was mostly too high."}, "notes": ["The couplings are from the energies of collinear orders, with the relaxed crystal held. 19 runs were made, in cells of up to 24 atoms. The k-meshes have 36 to 72 points.", "The Curie–Weiss temperature is much rougher than an ordering temperature, and can have the wrong sign where couplings compete.", "A coupling's neighbours are the number of such pairs that an atom of its first site has, on average.", "With the same couplings, quantum spins S would have mean-field and Curie–Weiss temperatures (S + 1)/S times as large as these classical ones.", "For Cr, Mn, Fe and Ni, r²SCAN's couplings are about 1.2 to 2.2 times too strong (judging by Alaei et al., arXiv:2504.15764). Classical spins order too low, which partly hides that in the temperature.", "The remaining notes are on the crystal's structure and ground state.", "Without a U, the gap in r²SCAN+rVV10 of a compound with moments on an open d shell can be several times too narrow.", "r²SCAN+rVV10 can choose the wrong magnetic order, or give one to a crystal that really has none."], "caution": "Some of these results are doubtful; see the notes after them.", "structure": {"cell": {"a": 11.099, "b": 7.341, "c": 6.447, "beta": 91.85}, "sites": [["Cr", "4g", 0, 0.2468, 0], ["P", "4i", 0.2056, 0, 0.8374], ["Se", "8j", 0.1331, 0.2459, 0.6927], ["S", "4i", 0.1278, 0, 0.1295], ["S", "4i", 0.394, 0, 0.8208]], "relaxed_in": "r²SCAN+rVV10", "starting_structure": "a calculated one, made by putting other elements into a structure from the Materials Project or the Crystallography Open Database and relaxing it with the learned potential PET-OMat"}, "values": {"neel_temperature_K": 45, "mean_field_temperature_K": 118, "curie_weiss_temperature_K": 118, "model_keeps_the_order": true, "magnon_bandwidth_meV": 44, "mean_spins_with_what_they_induce_μB": {"Cr": 3.0}, "chief_couplings": [{"pair": "Cr–Cr", "distance_Å": 3.62, "neighbours": 1, "J_meV": 15.0}, {"pair": "Cr–Cr", "distance_Å": 3.72, "neighbours": 1, "J_meV": 9.6}, {"pair": "Cr–Cr", "distance_Å": 6.65, "neighbours": 4, "J_meV": 2.1}, {"pair": "Cr–Cr", "distance_Å": 7.34, "neighbours": 2, "J_meV": -1.2}]}, "ground_state": {"method": "r²SCAN+rVV10", "program": "dft", "energy_above_hull_meV_per_atom": 22, "magnetic_order": "antiferromagnetic"}, "notes_on_the_results": {"notes": ["They are fitted to E = −Σ J e·e over pairs of unit vectors, so a positive J favours parallel spins. There are 7 couplings, out to 7.4 Å, which take in those of longer bonds. Of the couplings, 3 are too small to tell from none, and taken as none. The fit misses the energies by 1.1 meV per spin, where those energies span 35 meV per spin. So large a misfit could hide weak couplings that matter, so the results are rough.", "All of one atom's couplings add up to: Cr +30.5 meV.", "In the model this order is stable against every small turn, so no spiral, canting or other order lies lower.", "In one direction its order has next to no stiffness, since its layers or chains are hardly coupled or since couplings cancel, and a lone layer or chain of such spins never quite orders. So the Monte Carlo's figure is only an estimate: the temperature at which the order spreads across the finite sample that was simulated, or across one of its layers. Whether and where the real crystal orders would depend on its anisotropy and on quantum fluctuations, which are left out.", "The magnons are from linear spin-wave theory without anisotropy, and a softer mode lies below the long waves, so no speed is given for them.", "The remaining notes are on the crystal's structure and ground state.", "The crystal lies 22 meV per atom above another structure of this formula, one from OQMD in space group C2/m too but with its atoms arranged differently."]}, "run_times": {"this_property": ["r²SCAN+rVV10 single point, 19 runs (spin-polarised): from 10 s (12 atoms, 72 k-points) to 33 s (24 atoms, 40 k-points) on 16 vCPUs (AMD EPYC), summing to 5.0 min.", "UppASD, classical Heisenberg Monte Carlo temperature scan with the model's ground state and spin waves (4 spins and 16 couplings per cell, supercells of some thousands of spins): 53 s on 16 vCPUs (AMD EPYC).", "Together these used 95 vCPU-minutes."]}}